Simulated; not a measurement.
{"formula": "NaAg3ZrTe4", "space_group": "P-43m", "property": "relaxed structure and formation energy", "method": {"name": "r²SCAN+rVV10", "program": "dft"}, "notes": ["A learned potential took the relaxation's first steps, and DFT finished it. No distortion of lower symmetry was looked for, except any that an order of spins or orbitals brings, so the crystal may be unstable against one.", "The values with spin–orbit coupling rest on a further run, with no atom moved. All the others leave it out.", "The hull is built from a list of measured and predicted phases of these elements, in the same method. Most of those were relaxed by a learned potential and then loosely by DFT, which in a few left the potential's cell as it was.", "In our tests the cohesive energies of 22 transition metals missed by 0.4 eV per atom on average, and a compound carries its elements' errors in proportion.", "The formation energy is relative to bcc Na, fcc Ag, ω-Zr (lower in r²SCAN+rVV10 than its usual form) and trigonal Te.", "Our list of phases has no other structure of this formula, so none was compared.", "r²SCAN+rVV10 puts Cu's and Ag's filled d levels too high, so such a compound's gap is typically 0.6 to 1.1 eV too narrow, and can close."], "values": {"formation_energy_eV_per_atom": -0.559, "energy_above_hull_meV_per_atom": 45, "cohesive_energy_eV_per_atom": 3.52, "band_gap_eV": 1.85, "gap_is_direct": false, "least_direct_gap_eV": 2.23, "density_g_per_cm3": 5.48, "volume_Å3_per_atom": 31.94, "magnetic_order": "none", "formation_energy_with_spin_orbit_eV_per_atom": -0.553, "band_gap_with_spin_orbit_eV": 1.75, "least_direct_gap_with_spin_orbit_eV": 2.2, "dimensions_of_bonding": 3, "is_polar": false, "nearest_neighbours_Å": {"Zr–Te": 2.75, "Ag–Te": 2.82, "Na–Te": 2.97}, "neighbours": {"Na": "4 Te at 2.97 Å [NaTe₄ tetrahedron]", "Ag": "4 Te at 2.82 Å and 2 Zr at 3.30 Å [AgTe₄ tetrahedron, angles 105 to 112°]", "Zr": "4 Te at 2.75 Å and 6 Ag at 3.30 Å [ZrTe₄ tetrahedron]", "Te": "1 Zr at 2.75 Å, 3 Ag at 2.82 Å and 1 Na at 2.97 Å"}, "lowest_mixture_of_other_formulas": [{"formula": "NaAgZrTe3", "space_group": "Pnma", "share_of_atoms": 0.667, "formation_energy_eV_per_atom": -0.865, "structure_is_from": "OQMD"}, {"formula": "Ag2Te", "space_group": "P2_1/c", "share_of_atoms": 0.333, "formation_energy_eV_per_atom": -0.081, "structure_is_from": "the Materials Project"}], "energy_above_that_mixture_meV_per_atom": 45}, "structure": {"cell": {"a": 6.6}, "sites": [["Na", "1a", 0, 0, 0], ["Ag", "3c", 0, 0.5, 0.5], ["Zr", "1b", 0.5, 0.5, 0.5], ["Te", "4e", 0.2597, 0.2597, 0.2597]], "relaxed_in": "r²SCAN+rVV10", "before_relaxation": {"source": "a calculated one from the Open Quantum Materials Database", "space_group": "P-43m", "cell": {"a": 6.663}, "sites": [["Na", "1a", 0, 0, 0], ["Ag", "3c", 0, 0.5, 0.5], ["Zr", "1b", 0.5, 0.5, 0.5], ["Te", "4e", 0.2604, 0.2604, 0.2604]]}}, "notes_on_the_results": {"notes": ["Through its 4 Te, Na shares corners with 12 Ag and 4 Zr. Through its 4 Te, Ag shares edges with 2 Zr, and corners with 4 Na and 8 Ag (Ag–Te–Ag 112°). Through its 4 Te, Zr shares edges with 6 Ag, and corners with 4 Na.", "No moments survive from a start with parallel spins.", "The band gap is indirect, from R to X. The least direct gap lies at a point near k = (0.5, 0.5, 0.25). Here k is in the reciprocal axes of the conventional cell."], "on_the_method": {"known_error": "On compounds with a large volume per atom in our tests, it missed measured formation enthalpies by 0.06 eV per atom and volumes by 1.7% on average. Its competing phases and elements may have used any of our builds. Put on one zero, their energies agreed within 0.13 meV per atom in nine of ten, but about one magnetic run in fifty ended in another state."}}, "run_times": {"relaxation_and_ground_state": ["The learned potential PET-MAD, first guess at the structure, which DFT may not use (9 atoms): 11 s on 4 vCPUs (AMD EPYC).", "r²SCAN+rVV10 single point, 3 runs (9 atoms): from 4 s (3×3×3 k-mesh) to 9 s (128 k-points) on 4 vCPUs (AMD EPYC), summing to 19 s.", "r²SCAN+rVV10 relaxation (9 atoms, 32 k-points, 5 steps): 14 s on 4 vCPUs (Intel Xeon).", "r²SCAN+rVV10 single point with band energies, 2 runs (9 atoms, 32 k-points): 10 s (bands at 19 k-points) and 10 s (bands at 22 k-points) on 4 vCPUs (AMD EPYC).", "r²SCAN+rVV10+SOC single point with band energies (9 atoms, 3×3×3 k-mesh, bands at 8 k-points): 13 s on 16 vCPUs (AMD EPYC).", "Together these used 7.7 vCPU-minutes."]}}